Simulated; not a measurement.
{"formula": "Ba2CoIr", "space_group": "R3m", "property": "plasma frequency and Fermi velocity", "method": {"name": "r²SCAN+rVV10", "program": "The DFT code and BoltzTraP2 26.3.1", "known_error": "In our tests on 28 metals, its plasma frequencies missed the measured ones by 13% in the median and were mostly too high, most of all in the magnets Fe and FeSn, at 1.7 and 2.6 times the measured."}, "notes": ["BoltzTraP2 interpolated the bands from 512 irreducible k-points. The sums over the Fermi surface are at 300 K, without spin–orbit coupling. The plasma frequency is Drude's, unscreened. All electrons are taken to have one mean free path λ, which isn't calculated. Correlations that make electrons heavier are left out.", "These are the figures of the magnetic order that is given, and can change much with that order.", "The remaining notes are on the crystal's structure and ground state.", "r²SCAN puts the magnetic metals Cr, Fe and Co too low in energy beside many of their compounds, so one that has been made can seem unstable, most of all where that element is among its competing phases.", "r²SCAN+rVV10 can give a metal moments that are too large, or that the real one lacks, and can choose the wrong order."], "structure": {"cell": {"a": 4.218, "c": 25.637}, "sites": [["Ba", "3a", 0, 0, 0], ["Ba", "3a", 0, 0, 0.1694], ["Co", "3a", 0, 0, 0.4179], ["Ir", "3a", 0, 0, 0.7515]], "relaxed_in": "r²SCAN+rVV10", "starting_structure": "a calculated one from the Alexandria database"}, "values": {"plasma_frequency_eV": 2.24, "rms_fermi_velocity_1e5_m_per_s": 3.58, "resistivity_times_mean_free_path_1e-16_ohm_m2": 39.2, "lowest_plasma_frequency_eV": 1.9, "highest_plasma_frequency_eV": 2.39, "resistivity_times_mean_free_path_along_best_axis_1e-16_ohm_m2": 33.6, "resistivity_times_mean_free_path_along_worst_axis_1e-16_ohm_m2": 58.6, "spin_polarisation_of_current_percent": 14}, "ground_state": {"method": "r²SCAN+rVV10", "program": "dft", "energy_above_hull_meV_per_atom": 106, "magnetic_order": "ferromagnetic"}, "notes_on_the_results": {"notes": ["The plasma frequency is 2.39 eV in the ab plane and 1.90 along c, with a root mean square of 2.24.", "The resistivity times λ is 33.6 × 10⁻¹⁶ Ω m² in the ab plane and 58.6 along c, with a harmonic mean of 39.2.", "The mean plasma frequency is 1.69 eV for the majority spin and 1.47 eV for the minority spin, which add in squares. In these sums the two spins have 0.32 and 0.17 states per eV and atom, with root-mean-square velocities of 3.34 and 3.98 × 10⁵ m/s. With one relaxation time, the current's spin polarisation is 14%, in favour of the majority spin."]}, "run_times": {"this_property": ["r²SCAN+rVV10 single point with band energies, 5 runs (4 atoms, 2,000 k-points, spin-polarised): from 41 s (bands at 198 k-points) to 84 s (bands at 512 k-points) on 16 vCPUs (Intel Xeon), summing to 5.0 min.", "BoltzTraP2, band interpolation and Boltzmann transport, 3 runs (4 atoms, 8 bands): from 6 s (80 irreducible k-points) to 6 s (512 irreducible k-points) on 4 vCPUs (AMD EPYC), summing to 18 s.", "Together these used 81 vCPU-minutes."]}}